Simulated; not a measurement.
{"formula": "La2RuCu3", "space_group": "Cm", "property": "Mössbauer parameters", "of": {"nucleus": "99Ru"}, "method": {"name": "r²SCAN", "program": "dft", "known_error": "In our tests its isomer shifts missed 11 measured ones by 0.06 mm/s on average, of a range of 1.9."}, "notes": ["The parameters are for atoms at rest. Velocities are for the γ ray of 89.4 keV. The coupling is eQVzz, for the excited level's tabulated quadrupole moment Q of +231 mb (Stone, IAEA, INDC(NDS)-0833, 2021).", "The isomer shift is against Ru metal, from the density at the nucleus by a straight line that is fitted to the measured shifts of 11 sites. Four of those are complex ions, which we calculated in salts of our own choice. We haven't compared this nucleus's calculated couplings with measured ones."], "caution": "The crystal's structure or ground state is in some doubt; see the notes after the results.", "structure": {"cell": {"a": 10.203, "b": 4.225, "c": 7.337, "beta": 131.12}, "sites": [["La", "2a", 0, 0, 0], ["La", "2a", 0.0875, 0, 0.5902], ["Ru", "2a", 0.4201, 0, 0.6292], ["Cu", "2a", 0.3866, 0, 0.2041], ["Cu", "2a", 0.7186, 0, 0.4088], ["Cu", "2a", 0.7229, 0, 0.0377]], "relaxed_in": "r²SCAN", "starting_structure": "a calculated one from the Alexandria database"}, "values": {"sites": {"Ru": {"isomer_shift_mm_per_s": -0.03, "quadrupole_coupling_mm_per_s": -0.62, "Vzz_1e21_V_per_m2": -8.06, "asymmetry": 0.13, "Vzz_axis": "towards a neighbouring Cu"}}}, "ground_state": {"method": "r²SCAN", "program": "dft", "energy_above_hull_meV_per_atom": 63, "magnetic_order": "none"}, "notes_on_the_results": {"notes": ["By Löwdin's projections, Ru's d orbitals hold 7.65 electrons, and dxy + dx²−y² − (dxz + dyz)/2 − dz² is +0.09, with z along the axis of Vzz. These counts move charge from anions to cations, so they compare only between sites with like neighbours, and to about 0.03 electron. A positive imbalance makes Vzz more positive, but uneven p orbitals, which aren't counted, often outweigh it.", "The remaining notes are on the crystal's structure and ground state.", "Started from a learned potential's guess instead, DFT relaxes the crystal into another form, with space group Cm and 20.33 Å³ per atom, which is 11 meV per atom lower, and which the energy above the hull doesn't count."]}, "run_times": {"this_property": ["r²SCAN single point with electric field gradients, 2 runs (6 atoms): 50 s (1,728 k-points) and 85 s (3,456 k-points) on 16 vCPUs (AMD EPYC).", "r²SCAN single point (6 atoms, 768 k-points): 70 s on 4 vCPUs (AMD EPYC).", "Together these used 41 vCPU-minutes."]}}